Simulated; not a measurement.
{"series": "dissociative adsorption, as the face changes (reaction: SiH₂Cl₂(g) → SiH₂Cl* + Cl*; crystal: GaN; cover of the other sites: none)", "what_changes": "the face", "about": "These values are gathered from the members' own records, and the series may have further members that aren't given here. A pair of members is compared in the methods that have both. The methods disagree on it if two put it in opposite orders, each by more than any stated margin, and it's otherwise too close to tell if one is within that margin. Signs are counted likewise. A percentage is null where the mean size is within the margin. Agreement between methods doesn't show that they're right.", "quantities": [{"quantity": "the largest rise on the whole way from the reactants to the products, any desorption included, in eV", "methods_and_checks": ["Plane-wave PAW DFT on slabs in the DFT code, with no zero-point terms. A learned potential proposed the structures, r²SCAN+rVV10 converged them, and any other method is a single point on those. This sort of step missed our check against measurements. Against 3 measured activation energies of hydrides' and HCl's sticking on Si(001) and Ge(001), with zero-point terms added and the lowest of our mechanisms for each, r²SCAN+rVV10 was off by 0.33 eV on average (98% of their mean size), and too low in each. On the same structures the error was 0.26 eV (77%) in HSE06-D3(BJ), 0.21 eV (62%) in rev-vdW-DF2, 0.19 eV (57%) in RPBE. An apparent activation energy of sticking is only a rough measure of the saddle's energy from the gas. RPBE has no dispersion term, so can put a state that dispersion binds, as it does a large adsorbed molecule, far too high. The methods' agreement is therefore also counted without it."], "members": [{"member": "(000-1)-2×2 with metal adatoms, at an adatom and the nearest rest atom (bare Ga and bare N)", "note": "A path with no barrier was found. The rise from the adsorbed complex is unknown."}, {"member": "(0001)-2×2 with metal adatoms, at an adatom and the nearest rest atom (bare Ga and bare Ga)", "note": "Its own record lists a doubt. In its lowest product a bond of the surface's own has opened. In its lowest product a fragment is also bonded to a further atom of the surface, and other members may have missed such a form.", "r²SCAN+rVV10": 0.11, "HSE06-D3(BJ)": 0.05, "rev-vdW-DF2": 0.09, "RPBE": 0.51}, {"member": "(10-10), at two bonded surface atoms (bare Ga and bare N)", "note": "No saddle was found. Its own record lists a doubt.", "r²SCAN+rVV10": 0.0}]}, {"quantity": "the adsorption energy, in eV", "methods_and_checks": ["Plane-wave PAW DFT on slabs in the DFT code, with no zero-point terms. A learned potential proposed the structures, r²SCAN+rVV10 converged them, and any other method is a single point on those. This sort of step missed our check against measurements. Against 3 measured activation energies of hydrides' and HCl's sticking on Si(001) and Ge(001), with zero-point terms added and the lowest of our mechanisms for each, r²SCAN+rVV10 was off by 0.33 eV on average (98% of their mean size), and too low in each. On the same structures the error was 0.26 eV (77%) in HSE06-D3(BJ), 0.21 eV (62%) in rev-vdW-DF2, 0.19 eV (57%) in RPBE. An apparent activation energy of sticking is only a rough measure of the saddle's energy from the gas. RPBE has no dispersion term, so can put a state that dispersion binds, as it does a large adsorbed molecule, far too high. The methods' agreement is therefore also counted without it."], "members": [{"member": "(000-1)-2×2 with metal adatoms, at an adatom and the nearest rest atom (bare Ga and bare N)", "r²SCAN+rVV10": -0.82, "HSE06-D3(BJ)": -1.06, "rev-vdW-DF2": -0.65, "RPBE": 0.02}, {"member": "(0001)-2×2 with metal adatoms, at an adatom and the nearest rest atom (bare Ga and bare Ga)", "note": "Its own record lists a doubt. In its lowest product a bond of the surface's own has opened. In its lowest product a fragment is also bonded to a further atom of the surface, and other members may have missed such a form.", "r²SCAN+rVV10": -0.66, "HSE06-D3(BJ)": -0.84, "rev-vdW-DF2": -0.52, "RPBE": 0.34}], "agreement": {"margin": 0.03, "all methods but RPBE": {"on_each_member's_sign": {"agree": 2, "disagree": 0}, "on_each_pair's_order": {"agree": 1, "disagree": 0}}, "all methods": {"on_each_member's_sign": {"agree": 0, "disagree": 1, "too_close_to_tell": 1}, "on_each_pair's_order": {"agree": 1, "disagree": 0}}, "HSE06-D3(BJ) against r²SCAN+rVV10": {"on_each_member's_sign": {"agree": 2, "disagree": 0}, "on_each_pair's_order": {"agree": 1, "disagree": 0}, "mean_difference": -0.21, "mean_absolute_difference_as_percent_of_the_mean_size": 28.4, "mean_absolute_difference_in_changes_between_members_as_percent_of_their_mean_size": 37.5}, "rev-vdW-DF2 against r²SCAN+rVV10": {"on_each_member's_sign": {"agree": 2, "disagree": 0}, "on_each_pair's_order": {"agree": 1, "disagree": 0}, "mean_difference": 0.155, "mean_absolute_difference_as_percent_of_the_mean_size": 20.9, "mean_absolute_difference_in_changes_between_members_as_percent_of_their_mean_size": 18.7}, "RPBE against r²SCAN+rVV10": {"on_each_member's_sign": {"agree": 0, "disagree": 1, "too_close_to_tell": 1}, "on_each_pair's_order": {"agree": 1, "disagree": 0}, "mean_difference": 0.92, "mean_absolute_difference_as_percent_of_the_mean_size": 124.3, "mean_absolute_difference_in_changes_between_members_as_percent_of_their_mean_size": 100.0}}}, {"quantity": "the reaction energy, in eV", "methods_and_checks": ["Plane-wave PAW DFT on slabs in the DFT code, with no zero-point terms. A learned potential proposed the structures, r²SCAN+rVV10 converged them, and any other method is a single point on those. This sort of step missed our check against measurements. Against 3 measured activation energies of hydrides' and HCl's sticking on Si(001) and Ge(001), with zero-point terms added and the lowest of our mechanisms for each, r²SCAN+rVV10 was off by 0.33 eV on average (98% of their mean size), and too low in each. On the same structures the error was 0.26 eV (77%) in HSE06-D3(BJ), 0.21 eV (62%) in rev-vdW-DF2, 0.19 eV (57%) in RPBE. An apparent activation energy of sticking is only a rough measure of the saddle's energy from the gas. RPBE has no dispersion term, so can put a state that dispersion binds, as it does a large adsorbed molecule, far too high. The methods' agreement is therefore also counted without it."], "members": [{"member": "(000-1)-2×2 with metal adatoms, at an adatom and the nearest rest atom (bare Ga and bare N)", "r²SCAN+rVV10": -3.72, "HSE06-D3(BJ)": -4.17, "rev-vdW-DF2": -3.32, "RPBE": -2.5}, {"member": "(0001)-2×2 with metal adatoms, at an adatom and the nearest rest atom (bare Ga and bare Ga)", "note": "Its own record lists a doubt. In its lowest product a bond of the surface's own has opened. In its lowest product a fragment is also bonded to a further atom of the surface, and other members may have missed such a form.", "r²SCAN+rVV10": -2.2, "HSE06-D3(BJ)": -2.47, "rev-vdW-DF2": -1.97, "RPBE": -0.77}, {"member": "(10-10), at two bonded surface atoms (bare Ga and bare N)", "note": "Its own record lists a doubt.", "r²SCAN+rVV10": -3.29, "HSE06-D3(BJ)": -3.55, "rev-vdW-DF2": -2.94, "RPBE": -1.92, "ωB97M-V": -3.44}], "agreement": {"margin": 0.03, "all methods but RPBE": {"on_each_member's_sign": {"agree": 3, "disagree": 0}, "on_each_pair's_order": {"agree": 3, "disagree": 0}}, "all methods": {"on_each_member's_sign": {"agree": 3, "disagree": 0}, "on_each_pair's_order": {"agree": 3, "disagree": 0}}, "HSE06-D3(BJ) against r²SCAN+rVV10": {"on_each_member's_sign": {"agree": 3, "disagree": 0}, "on_each_pair's_order": {"agree": 3, "disagree": 0}, "mean_difference": -0.327, "mean_absolute_difference_as_percent_of_the_mean_size": 10.6, "mean_absolute_difference_in_changes_between_members_as_percent_of_their_mean_size": 12.5}, "rev-vdW-DF2 against r²SCAN+rVV10": {"on_each_member's_sign": {"agree": 3, "disagree": 0}, "on_each_pair's_order": {"agree": 3, "disagree": 0}, "mean_difference": 0.327, "mean_absolute_difference_as_percent_of_the_mean_size": 10.6, "mean_absolute_difference_in_changes_between_members_as_percent_of_their_mean_size": 11.2}, "RPBE against r²SCAN+rVV10": {"on_each_member's_sign": {"agree": 3, "disagree": 0}, "on_each_pair's_order": {"agree": 3, "disagree": 0}, "mean_difference": 1.34, "mean_absolute_difference_as_percent_of_the_mean_size": 43.6, "mean_absolute_difference_in_changes_between_members_as_percent_of_their_mean_size": 13.8}}}]}